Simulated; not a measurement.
{"formula": "TaS2", "space_group": "C2/m", "property": "plasma frequency and Fermi velocity", "method": {"name": "r²SCAN+rVV10", "program": "The DFT code and BoltzTraP2 26.3.1", "known_error": "In our tests on 28 metals, its plasma frequencies missed the measured ones by 13% in the median and were mostly too high, most of all in the magnets Fe and FeSn, at 1.7 and 2.6 times the measured."}, "notes": ["BoltzTraP2 interpolated the bands from 845 irreducible k-points. The sums over the Fermi surface are at 300 K, without spin–orbit coupling. The plasma frequency is Drude's, unscreened. All electrons are taken to have one mean free path λ, which isn't calculated. Correlations that make electrons heavier are left out."], "values": {"plasma_frequency_eV": 3.14, "rms_fermi_velocity_1e5_m_per_s": 4.4, "resistivity_times_mean_free_path_1e-16_ohm_m2": 23.4, "lowest_plasma_frequency_eV": 1.2, "highest_plasma_frequency_eV": 4.6, "resistivity_times_mean_free_path_along_best_axis_1e-16_ohm_m2": 11.5, "resistivity_times_mean_free_path_along_worst_axis_1e-16_ohm_m2": 132}, "measured": ["Measured on TaS2 (P63/mmc): plasma energy 2.98 eV (single crystal, in the basal plane, in-plane reflectivity).", "Measured on TaS2 (P63/mmc): plasma energy 2.98 eV (roughly, in the basal plane, from the integrated optical conductivity, on a single crystal)."], "structure": {"cell": {"a": 13.206, "b": 3.366, "c": 8.37, "beta": 109.38}, "sites": [["Ta", "2a", 0, 0, 0], ["Ta", "4i", 0.3421, 0, 0.684], ["S", "4i", 0.022, 0, 0.3076], ["S", "4i", 0.3023, 0, 0.3653], ["S", "4i", 0.3583, 0, 0.9789]], "relaxed_in": "r²SCAN+rVV10", "starting_structure": "a calculated one from the Alexandria database"}, "ground_state": {"method": "r²SCAN+rVV10", "program": "dft", "energy_above_hull_meV_per_atom": 20, "magnetic_order": "none"}, "notes_on_the_results": {"notes": ["The plasma frequency is 4.60 eV along b, 2.64 at 23° from [101] and 1.20 at 3° from [10−1], with a root mean square of 3.14. On their own k-mesh, these sums have 0.38 states per eV and atom at the Fermi level.", "The resistivity times λ is 11.5 × 10⁻¹⁶ Ω m² along b, 29.3 at 25° from [101] and 132 along [10−1], with a harmonic mean of 23.4.", "The remaining notes are on the crystal's structure and ground state.", "The crystal lies 20 meV per atom above another structure of this formula, a measured one (COD 9007815) in space group P6_3/mmc."]}, "run_times": {"this_property": ["r²SCAN+rVV10 single point with band energies, 5 runs (9 atoms, 288 k-points): from 6 s (bands at 124 k-points) to 13 s (bands at 845 k-points) on 16 vCPUs (AMD EPYC), summing to 46 s.", "BoltzTraP2, band interpolation and Boltzmann transport, 3 runs (9 atoms, 5 bands): from 3 s (124 irreducible k-points) to 4 s (845 irreducible k-points) on 4 vCPUs (Intel Xeon), summing to 10 s.", "Together these used 13 vCPU-minutes."]}}